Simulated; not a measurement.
{"formula": "NaMo(SO4)2", "space_group": "P-3", "property": "magnetic ground state among collinear orders", "method": {"name": "r²SCAN+U (U = 2.7 eV on Mo)", "program": "dft", "known_error": "On oxides and halides with a U in our tests, it told rightly whether a magnet has a net moment or is an antiferromagnet in 158 of 184, missed measured ordered moments by 0.3 μB on average, and gave an order to 10 of 11 that really have none. Its competing phases and elements may have used any of our builds. Put on one zero, their energies agreed within 0.13 meV per atom in nine of ten, but about one magnetic run in fifty ended in another state."}, "notes": ["The moments are spins alone, and a site's is that within a sphere whose radius is about 0.4 of its atom's shortest bond. That holds only a third to three quarters of a 4d or 5d ion's spin.", "The gap in r²SCAN+U may be too narrow, but a U on Mo or W can also open a gap in a crystal that is really a metal."], "caution": "Some of these results are doubtful; see the notes after them.", "structure": {"cell": {"a": 4.836, "c": 7.566}, "sites": [["Na", "1a", 0, 0, 0], ["Mo", "1b", 0, 0, 0.5], ["S", "2d", "1/3", "2/3", 0.2559], ["O", "2d", "1/3", "2/3", 0.0651], ["O", "6g", 0.0584, 0.3644, 0.3237]], "relaxed_in": "r²SCAN+U (U = 2.7 eV on Mo)", "starting_structure": "a calculated one from the Alexandria database"}, "values": {"magnetic_order": "ferromagnetic", "kind_of_order_is_decided_in_this_method": false, "net_moment_μB_per_formula_unit": 3.0, "magnetisation_T": 0.23, "site_moments_μB": {"Mo": 1.79}, "list_of_orders": [{"order": "spins opposed in none of the Mo–Mo pairs at 4.84 Å and all at 7.57 Å", "energy_meV_per_magnetic_atom": 0.0}, {"order": "parallel spins", "energy_meV_per_magnetic_atom": 0}, {"order": "spins opposed in 2/3 of the Mo–Mo pairs at 4.84 Å and none at 7.57 Å", "energy_meV_per_magnetic_atom": 1.8}, {"order": "spins opposed in 2/3 of the Mo–Mo pairs at 4.84 Å and half at 7.57 Å", "energy_meV_per_magnetic_atom": 1.8}]}, "ground_state": {"method": "r²SCAN+U", "program": "dft", "energy_above_hull_meV_per_atom": 0}, "notes_on_the_results": {"notes": ["By their coarse meshes of k-points, the list's energies can be several meV off.", "The magnetic order is undecided, since the lowest states are too close to rank with confidence. One of them has opposed spins and no net moment, and the values are for another.", "This is the lowest state found from six collinear starts. The list's distances and energies, per Mo, are from rougher runs with fewer k-points, on the structure relaxed from parallel spins. With the full k-points, and relaxed only where that promised a gain, the best other state lies within 0.1 meV per Mo of it. The list leaves out further states, from +1.8 up."]}}